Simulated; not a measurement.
{"formula": "NaGaOSe", "space_group": "Pmc2_1", "property": "relaxed structure and formation energy", "method": {"name": "r²SCAN", "program": "dft", "known_error": "On compounds other than oxides and halides in our tests, it missed measured formation enthalpies by 0.06 eV per atom and volumes by 1.6% on average. Its competing phases and elements may have used any of our builds. Put on one zero, their energies agreed within 0.13 meV per atom in nine of ten, but about one magnetic run in fifty ended in another state."}, "notes": ["A learned potential took the relaxation's first steps, and DFT finished it. No distortion of lower symmetry was looked for, except any that an order of spins or orbitals brings, so the crystal may be unstable against one.", "The hull is built from a list of measured and predicted phases of these elements, in the same method. Most of those were relaxed by a learned potential and then loosely by DFT, which in a few left the potential's cell as it was.", "Our list of phases has no other structure of this formula, so none was compared.", "The gap in r²SCAN is typically 20 to 30% too narrow, by our tests."], "caution": "Some of these results are doubtful; see the notes after them.", "values": {"formation_energy_eV_per_atom": -1.538, "energy_above_hull_meV_per_atom": 9, "cohesive_energy_eV_per_atom": 3.86, "band_gap_eV": 2.77, "gap_is_direct": false, "least_direct_gap_eV": 2.88, "density_g_per_cm3": 3.9, "volume_Å3_per_atom": 19.99, "magnetic_order": "none", "dimensions_of_bonding": 3, "is_polar": true, "nearest_neighbours_Å": {"Ga–O": 1.84, "Na–O": 2.37, "Ga–Se": 2.42}, "neighbours": {"Na": "2 O at 2.37 Å (107° apart) and 3 Se (1 at 2.82, 1 at 2.89 and 1 at 3.10 Å) [distorted NaO₂Se₃ trigonal bipyramid]", "Ga": "2 O at 1.84 and 1.87 Å (118° apart) and 2 Se at 2.42 Å [GaO₂Se₂ tetrahedron, angles 104 to 118°]", "O": "2 Ga at 1.84 and 1.87 Å (127° apart) and 2 Na at 2.37 Å", "Se": "2 Ga at 2.42 Å (104° apart) and 3 Na (1 at 2.82, 1 at 2.89 and 1 at 3.10 Å)"}, "shortest_distances_of_other_pairs_Å": {"Na–Ga": 3.24, "Ga–Ga": 3.31, "Na–Na": 3.81}, "lowest_mixture_of_other_formulas": [{"formula": "Na4Ga2Se5", "space_group": "P2_1/c", "share_of_atoms": 0.55, "formation_energy_eV_per_atom": -1.114, "structure_is_by_analogy": true}, {"formula": "Ga2O3", "space_group": "C2/m", "share_of_atoms": 0.25, "formation_energy_eV_per_atom": -2.087, "structure_is_from": "the Materials Project"}, {"formula": "NaGaO2", "space_group": "Pna2_1", "share_of_atoms": 0.2, "formation_energy_eV_per_atom": -2.06, "structure_is_from": "the Materials Project"}], "energy_above_that_mixture_meV_per_atom": 9}, "structure": {"cell": {"a": 3.814, "b": 7.358, "c": 5.7}, "sites": [["Na", "2a", 0, 0.2226, 0], ["Ga", "2b", 0.5, 0.3855, 0.4085], ["O", "2b", 0.5, 0.4038, 0.082], ["Se", "2a", 0, 0.1982, 0.5059]], "relaxed_in": "r²SCAN", "before_relaxation": {"source": "a calculated one from the Open Quantum Materials Database", "space_group": "Pmc2_1", "cell": {"a": 3.839, "b": 7.278, "c": 5.735}, "sites": [["Na", "2a", 0, 0.2189, 0], ["Ga", "2b", 0.5, 0.3847, 0.4066], ["O", "2b", 0.5, 0.3987, 0.0777], ["Se", "2a", 0, 0.1955, 0.5079]]}}, "notes_on_the_results": {"notes": ["In a separate calculation of its elastic constants at 0 K, a strain lowered the structure's energy, so it came out mechanically unstable. These values are for it undistorted.", "Through its 2 O and 3 Se, Na shares edges with 2 Na and 2 Ga, and corners with 4 Na (Na–O/Se–Na 107 to 173°) and 6 Ga. Through its 2 O and 2 Se, Ga shares edges with 2 Na, and corners with 6 Na and 4 Ga (Ga–O/Se–Ga 104 to 127°).", "The formation energy is relative to bcc Na, α-Ga, O₂ molecules and trigonal Se.", "The relaxed crystal is itself among the listed phases, one from OQMD.", "No moments survive from a start with parallel spins.", "The band gap is indirect, from the zone-boundary point k = (0, 0.5, 0) to Γ. The least direct gap lies at Γ. Here k is in the reciprocal axes of the conventional cell."]}, "run_times": {"relaxation_and_ground_state": ["The learned potential PET-MAD, first guess at the structure, which DFT may not use (8 atoms): 10 s on 4 vCPUs (AMD EPYC).", "r²SCAN single point, 2 runs (8 atoms): 12 s (60 k-points, spin-polarised) and 20 s (240 k-points) on 4 vCPUs (Intel Xeon).", "r²SCAN relaxation (8 atoms, 60 k-points, 5 steps): 18 s on 4 vCPUs (Intel Xeon).", "r²SCAN single point with band energies, 2 runs (8 atoms, 60 k-points): 11 s (bands at 15 k-points) and 16 s (bands at 87 k-points) on 4 vCPUs (Intel Xeon).", "Together these used 5.8 vCPU-minutes."]}}